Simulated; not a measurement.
{"formula": "La2YbSe4", "space_group": "I-42d", "property": "electric field gradients and quadrupole couplings", "method": {"name": "r²SCAN+rVV10", "program": "dft", "known_error": "In our tests on 74 crystals, 83 quadrupole couplings of various elements lay typically 10% from the measured ones, and within 25% four times in five, though small ones can be far off."}, "notes": ["The gradients are for atoms at rest. Vzz is the tensor's principal value of largest size. A coupling is the size of eQVzz/h, for the isotope's tabulated quadrupole moment Q (Stone, IAEA, INDC(NDS)-0833, 2021).", "Spin–orbit coupling is left out, which can move the gradients at and beside Yb. In our tests it moved some heavy elements' by next to nothing, and Bi's in Bi₂Se₃ by over half.", "The remaining notes are on the crystal's structure and ground state.", "r²SCAN binds trivalent Yb too weakly, by about 0.6 eV for each Yb atom beyond its usual error, and divalent YbCl₂ by 0.4, in our tests against measurement.", "r²SCAN puts ytterbium's filled 4f states too high, so the real gap may be much wider than r²SCAN's.", "The ground state's two gaps alone don't show whether spin–orbit coupling has inverted the bands.", "With spin–orbit coupling a gap in r²SCAN+rVV10 is usually too narrow, unless the bands are inverted, so it needn't be nearer the real one than the gap without."], "values": {"sites": {"La": {"Vzz_1e21_V_per_m2": 5.95, "asymmetry": 0.18, "Vzz_axis": "at right angles to c", "isotope": "139La", "quadrupole_coupling_size_MHz": 29.6, "highest_NQR_line_MHz": 6.33}, "Yb": {"Vzz_1e21_V_per_m2": null}, "Se": {"Vzz_1e21_V_per_m2": -3.26, "asymmetry": 0.6}}}, "structure": {"cell": {"a": 8.94, "c": 9.02}, "sites": [["La", "8d", 0.373, 0.25, 0.125], ["Yb", "4a", 0, 0, 0], ["Se", "16e", 0.0725, 0.1806, 0.2998]], "relaxed_in": "r²SCAN+rVV10", "starting_structure": "a guess, made by putting other elements into another crystal's structure, and relaxing or resizing it with learned potentials"}, "ground_state": {"method": "r²SCAN+rVV10", "program": "dft", "energy_above_hull_meV_per_atom": 2, "magnetic_order": "none"}, "notes_on_the_results": {"notes": ["In 10²¹ V/m², Vzz comes out as +9.64 (asymmetry 0.00) at Yb. That isn't given as a value, since the f shell may be partly filled, and this calculation can't be relied on for which of its orbitals are filled."]}, "run_times": {"this_property": ["r²SCAN+rVV10 single point with electric field gradients (14 atoms, 5×5×5 k-mesh): 65 s on 4 vCPUs (Intel Xeon)."]}}